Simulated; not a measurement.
{"formula": "Hg2OCl", "space_group": "C2/c", "property": "spin–orbit splittings at the band edges", "method": {"name": "r²SCAN with spin–orbit coupling", "program": "dft", "known_error": "In our tests on 11 semiconductors with no atom heavier than tellurium, r²SCAN's split-off energies were typically 5% under the measured ones (in Carrier and Wei, arXiv:cond-mat/0403409), while its gaps are usually too narrow, and its spin splittings have had only one test against measurement (Sakano et al., arXiv:1205.3005)."}, "notes": ["The bands, and so the gap, were made self-consistent with spin–orbit coupling, with no atom moved.", "The crystal has an inversion, which with time reversal keeps every level twofold, so no band's spins are split.", "Coordinates of k are in the reciprocal axes of the conventional cell.", "The remaining notes are on the crystal's structure and ground state.", "The gap in r²SCAN is typically 20 to 30% too narrow, by our tests."], "caution": "The crystal's structure or ground state is in some doubt; see the notes after the results.", "values": {"r²SCAN_gap_without_the_coupling_eV": 2.08, "r²SCAN_gap_with_the_coupling_eV": 2.08, "valence_top_at": "near k = (0.01, 0.59, 0.02)", "conduction_bottom_at": "zone-boundary point k = (0.5, 0.5, 0)", "valence_spin_splitting_meV": 0, "valence_spin_splitting_coefficient_α_eV_Å": 0, "conduction_spin_splitting_meV": 0, "conduction_spin_splitting_coefficient_α_eV_Å": 0}, "structure": {"cell": {"a": 12.034, "b": 5.957, "c": 9.612, "beta": 105.44}, "sites": [["Hg", "4c", 0.25, 0.25, 0], ["Hg", "4e", 0, 0.5907, 0.25], ["Hg", "8f", 0.0493, 0.1928, 0.3956], ["O", "8f", 0.0792, 0.1769, 0.9385], ["Cl", "8f", 0.1924, 0.2882, 0.6435]], "relaxed_in": "r²SCAN", "starting_structure": "a measured one from the Crystallography Open Database"}, "ground_state": {"method": "r²SCAN", "program": "dft", "energy_above_hull_meV_per_atom": 4, "magnetic_order": "none"}, "notes_on_the_results": {"notes": ["Without the coupling, neither edge is a threefold level that lies clear of the other bands, so no split-off energy is given.", "The remaining notes are on the crystal's structure and ground state.", "Only estimates put some other structures of this formula higher, so one may still be lower. They rest partly on a stored DFT result in the DFT code's r²SCAN+rVV10, shifted by a fit to the scale of the DFT code's r²SCAN, and partly on a structure that a learned potential relaxed, and DFT didn't."]}, "run_times": {"this_property": ["r²SCAN+SOC single point with band energies (16 atoms, 30 k-points, with a search for the band edges over many further k-points): 20 s on 16 vCPUs (AMD EPYC)."]}}